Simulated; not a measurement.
{"formula": "BaBi", "space_group": "C2/m", "property": "Bader charges", "method": {"name": "r²SCAN+rVV10, with Bader's analysis of the density", "program": "our DFT code", "known_error": "In our tests on over 100 crystals, our DFT code's and VASP's mean charges of an element differed by 0.01 e in the median, and by about 0.3 e at most, in perchlorates, where our DFT code's match a calculation with all the electrons."}, "notes": ["A Bader charge is not an oxidation state: in a salt it's usually smaller, and in an alloy it also counts how the atoms share the space.", "Our own script averages the atoms' charges, and gives any maximum of the density on a bond between two like atoms of a non-metal or metalloid to those atoms.", "Electrons between the atoms, as in an electride, count as an atom's unless the density has a maximum there.", "The values leave out spin–orbit coupling."], "structure": {"cell": {"a": 12.859, "b": 4.904, "c": 5.376, "beta": 101.19}, "sites": [["Ba", "4i", 0.1233, 0, 0.2444], ["Bi", "4i", 0.402, 0, 0.288]], "relaxed_in": "r²SCAN+rVV10", "starting_structure": "a calculated one from the Alexandria database"}, "values": {"mean_charges_e": {"Ba": 1.23, "Bi": -1.23}, "mean_basin_volumes_Å3": {"Ba": 31.1, "Bi": 52.0}}, "ground_state": {"method": "r²SCAN+rVV10", "program": "our DFT code", "energy_above_hull_meV_per_atom": 59, "magnetic_order": "none"}, "notes_on_the_results": {"notes": ["The remaining notes are on the crystal's structure and ground state.", "Another structure of this formula, one from Alexandria in space group P6_3/mmc, lies 29 meV per atom below the crystal.", "Spin–orbit coupling takes the ground state's density of states at the Fermi level from 0.18 to 0.22 per eV per atom."]}, "run_times": {"this_property": ["Our DFT code, r²SCAN+rVV10 single point with Bader charges (4 atoms, 1,452 k-points): 10 s on 16 vCPUs (AMD EPYC)."]}}